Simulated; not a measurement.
{"formula": "AgNiSbS3", "space_group": "P2_12_12_1", "property": "refractive index and optical absorption", "method": {"name": "r²SCAN by independent particles, moved to HSE06's gap, without excitons, local fields, phonons or spin–orbit coupling", "program": "dft"}, "notes": ["The onsets share the error of HSE06's gap. In our tests on eight compounds of Cr, Fe, Co or Ni without moments, HSE06's gap was always wider than the measured one, by 0.5 to 2.3 eV, about as much as it lay above plain r²SCAN's.", "Coordinates of k are in the reciprocal axes of the conventional cell.", "The remaining notes are on the crystal's structure and ground state.", "r²SCAN puts Cu's and Ag's filled d levels too high, so such a compound's gap is typically 0.6 to 1.1 eV too narrow, and can close."], "caution": "Some of these results are doubtful; see the notes after them.", "values": {"refractive_index_at_long_wavelengths": 3.12, "electronic_permittivity": 9.76, "refractive_index_at_589_nm": 4.36, "refractive_index_at_589_nm_by_polarisation": {"along a": 3.81, "along b": 4.52, "along c": 4.69}, "birefringence_at_long_wavelengths": 0.336, "birefringence_at_589_nm": 0.872, "abbe_number": null, "onset_of_direct_absorption_at_1_per_μm_eV": 1.89, "onset_above_band_gap_eV": 0.17, "onset_of_direct_absorption_at_10_per_μm_eV": 2.11, "direct_absorption_at_589_nm_per_μm": 8.8, "efficiency_of_an_ideal_solar_cell_0.5_μm_thick_by_direct_absorption_percent": 23.4}, "structure": {"cell": {"a": 5.075, "b": 7.727, "c": 13.024}, "sites": [["Ag", "4a", 0.0277, 0.1283, 0.4399], ["Ni", "4a", 0.018, 0.6125, 0.7445], ["Sb", "4a", -0.0054, 0.1524, 0.1333], ["S", "4a", 0.1638, 0.1246, 0.911], ["S", "4a", 0.1952, 0.3563, 0.7097], ["S", "4a", 0.2126, 0.6047, 0.8942]], "relaxed_in": "r²SCAN", "starting_structure": "a calculated one from the Open Quantum Materials Database"}, "ground_state": {"method": "r²SCAN", "program": "dft", "energy_above_hull_meV_per_atom": 33, "magnetic_order": "none"}, "notes_on_the_results": {"notes": ["The shift to HSE06's gap, of 1.07 eV, is probably set by d or f levels. It would then be false for the other transitions, and this spectrum far from the real one.", "Every transition is moved up by 1.07 eV, which makes the least direct gap 1.78 eV, as in HSE06. The band gap in HSE06 is 1.72 eV, and without phonons nothing is absorbed between the two.", "The transition across r²SCAN's least direct gap, at a point near k = (0.34, 0, 0), is weak: its Kane energy 2|p|²/m is 0.02 eV, as a mean over polarisations (0.00 along a, 0.02 along b and 0.03 along c). The first transition at that point whose mean Kane energy is 1 eV or more lies 1.59 eV higher.", "The polarisations' onsets lie close together: their spread, from where one reaches 1 per μm to where all do, is 0.08 eV.", "Up to 9 eV, the mean ε₂, smoothed by 0.1 eV, has peaks of 11 at 2.6 eV and 9.2 at 3.8 eV.", "Light of 589 nm lies above the direct gap, so the index there is the real part of a complex one, which we haven't tested and which can change fast with the wavelength. The mean index doesn't rise from 656 nm to 486, where it is 3.91 and 3.73, so it has no Abbe number.", "Sunlight (AM1.5G) offers 21.9 mA/cm² above the band gap of 1.72 eV, of which a film 500 nm thick on a mirror, with no reflection at its front, absorbs 18.0 by direct transitions. With only the radiative loss of a perfect absorber with that gap, a film's efficiency would be 23.4%. That is as uncertain as the absorption near the edge.", "The shift exceeds the gap that it corrects, so the strength of the absorption near the edge is uncertain. If p, d or f levels of Sb form a band edge, spin–orbit coupling mixes them, which can brighten a weak or forbidden transition, though not one that parity forbids."], "on_the_method": {"known_error": "In our test on pyrite, in which so large a shift was set by d levels, this method put the edge of absorption over 1 eV too high."}}, "run_times": {"this_property": ["HSE06 single point with band energies (24 atoms, 30 k-points, bands at 12 k-points): 78 s on 32 vCPUs (AMD EPYC).", "r²SCAN single point with independent-particle optics (24 atoms, 60 k-points, 30-point k-mesh for the optics, 257 bands, k·p interpolation between the k-points): 2.9 min on 4 vCPUs (AMD EPYC).", "r²SCAN single point with independent-particle optics (24 atoms, 60 k-points, 1 k-point for the optics, 54 empty bands): 1.8 min on 4 vCPUs (AMD EPYC).", "Together these used 61 vCPU-minutes."]}}